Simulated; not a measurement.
{"formula": "BaAg6Ge2", "space_group": "P4/mmm", "property": "optical response and colour of a metal", "method": {"name": "r²SCAN", "program": "dft", "known_error": "In our tests on 21 metals, its reflectance near 633 nm missed the measured one by 4 percentage points in the median, but by 19 to 28 in copper, TiN and AuAl₂, and in an earlier test by 38 in VN."}, "notes": ["The spectrum is that of independent particles, without local fields or spin–orbit coupling. The free electrons' damping isn't calculated, but taken as 0.1 eV. The transitions between bands are smeared by 0.1 eV, and their lifetimes, which would smooth peaks and dips, are left out.", "A reflectance is a flat surface's at normal incidence, and the colour is that of its mirror reflection in daylight. They and ε are means over polarisations. The film is free-standing and has that mean ε, and the sunlight is AM1.5G. The sphere is far smaller than the wavelength, and a value for a range is a mean over photon energy. The dip is the lowest clear local minimum from 390 to 750 nm, and its place is only rough.", "r²SCAN puts the filled d bands of Ag too high, so any transitions from them begin too low, in a true metal by some tenths of an eV.", "The lowest plasmon is taken as the first energy at which ε₁ rises through zero with an ε₂ under 2, or under 5 if that zero is sharp."], "values": {"unscreened_plasma_energy_of_free_electrons_eV": 5.04, "least_unscreened_plasma_energy_over_polarisations_eV": 4.9, "polarisation_of_plasmon_and_onset": "none, as they are those of the mean ε", "lowest_plasmon_eV": null, "interband_onset_eV": null, "reflectance_percent": {"450 nm": 59, "550 nm": 62, "633 nm": 57, "650 nm": 57}, "permittivity_at_633_nm": {"ε1": -3.8, "ε2": 17}, "dip_in_reflectance": {"wavelength_nm": 720, "reflectance_percent": 56}, "interband_ε2": {"0.5 eV": 41, "0.75 eV": 47, "1 eV": 26, "1.25 eV": 25, "1.5 eV": 18, "2 eV": 17, "3 eV": 7.1, "5 eV": 4.8}, "plasmonic_quality_−ε1/ε2_at_633_nm": 0.23, "colour_CIELAB": {"L*": 83, "a*": -6, "b*": 2, "C*": 6}, "sunlight_absorbed_by_an_opaque_piece_percent": 37, "daylight_through_a_10_nm_film_percent": 28, "width_of_hyperbolic_range_eV": 0.0, "absorption_of_a_small_sphere_in_water_um2_per_um3": {"400 to 700 nm": 21, "700 to 1350 nm": 6.8}, "mean_interband_ε2_from_800_to_2500_nm": 31}, "structure": {"cell": {"a": 4.594, "c": 8.768}, "sites": [["Ba", "1a", 0, 0, 0], ["Ag", "1b", 0, 0, 0.5], ["Ag", "1d", 0.5, 0.5, 0.5], ["Ag", "4i", 0, 0.5, 0.3069], ["Ge", "2h", 0.5, 0.5, 0.1472]], "relaxed_in": "r²SCAN", "starting_structure": "a calculated one from the Alexandria database"}, "ground_state": {"method": "r²SCAN", "program": "dft", "energy_above_hull_meV_per_atom": 41, "magnetic_order": "none"}, "notes_on_the_results": {"notes": ["The free electrons' plasma energy is 5.04 eV (4.9 across c and 5.3 along c). The mean ε₁ first rises through zero at 3.70 eV, but with an ε₂ of 5.8 that is too damped to count as a plasmon. The mean ε has no plasmon up to 21 eV.", "Up to 8 eV, the mean ε₂ of the transitions between bands has a local peak of 7.5 at 4.0 eV. It is already over 1 at 0.3 eV, the lowest energy that is looked at, so no onset is given.", "At 633 nm, by axis, ε is 2.2 + 17i across c and −16 + 16i along c. Depending on the polarisation, it reflects 49% across c and 73% along c, a contrast of 24 points.", "Between 0.5 and 5 eV, a small sphere of it in water absorbs with its most prominent peak at 3.52 eV, where its cross-section for each volume is 69 μm² per μm³ and ε is −3.4 + 3.2i for the polarisation that absorbs most. By 5 eV that cross-section has risen further, to 92. The sphere's plasmon needs ε₁ near −3.5 and a small ε₂.", "From 7.42 eV to 8 eV, the highest that is looked at, ε₁ is negative for one polarisation and positive for another, and that is the widest of several such stretches. But to count as hyperbolic it has to be larger in size than ε₂ in both, and no such range is 0.05 eV wide. Within that stretch it comes nearest at 7.60 eV, where ε is −0.26 + 2.7i across c and 0.19 + 2.5i along c."]}, "run_times": {"this_property": ["r²SCAN single point with independent-particle optics (9 atoms, 384 k-points, 192-point k-mesh for the optics, 138 bands, k·p interpolation between the k-points): 61 s on 4 vCPUs (AMD EPYC)."]}}